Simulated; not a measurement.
{"formula": "CeIrAl4Si2", "space_group": "P4/mmm", "property": "a calculation that gave no result", "of": {"calculation": "magnetocrystalline anisotropy", "settings": {"functional": "r2SCAN", "self-consistent": false}}, "method": {"name": "magnetocrystalline anisotropy, for the crystal as relaxed in r²SCAN", "program": "dft"}, "notes": ["The remaining notes are on the crystal's structure and ground state.", "r²SCAN leaves the 4f electron of trivalent Ce at the Fermi level, which can make an insulator a metal. A partly filled 4f shell has several states in r²SCAN, and a calculation can end in one that is up to 0.1 eV per atom above the lowest.", "r²SCAN can give a metal moments that are too large, or that the real one lacks, and can choose the wrong order."], "caution": "The crystal's structure or ground state is in some doubt; see the notes after the results.", "structure": {"cell": {"a": 4.238, "c": 8.006}, "sites": [["Ce", "1a", 0, 0, 0], ["Ir", "1b", 0, 0, 0.5], ["Al", "4i", 0, 0.5, 0.3326], ["Si", "2h", 0.5, 0.5, 0.1428]], "relaxed_in": "r²SCAN", "starting_structure": "a calculated one from the Materials Project"}, "ground_state": {"method": "r²SCAN", "program": "dft", "energy_above_hull_meV_per_atom": 0, "magnetic_order": "antiferromagnetic", "kind_of_order_is_decided_in_this_method": false}, "notes_on_the_results": {"notes": ["The anisotropy is not settled, since the spins' response to spin–orbit coupling could not be solved.", "The remaining notes are on the crystal's structure and ground state.", "The magnetic order is undecided, since the lowest states are too close to rank with confidence.", "In its magnetic order, a distortion strains the crystal by up to 0.4%, which is averaged out in the structure that is given."]}, "run_times": {"this_calculation": ["r²SCAN single point with force-theorem magnetic anisotropy, stopped by an error (16 atoms, 225 k-points, spin-polarised): 51 s on 16 vCPUs (AMD EPYC)."]}}